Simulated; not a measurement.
{"series": "The resistance of the Σ11 (441)/(-2-25)[1-10] asymmetric tilt boundary in cubic conductors", "what_changes": "the conductor, and with it any crystal structure and the boundary's lowest form, such as which element lies on its plane", "about": "These values are gathered from the members' own records, and the series may have further members that aren't given here. A pair of members is compared in the methods that have both. The methods disagree on it if two put it in opposite orders, each by more than any stated margin, and it's otherwise too close to tell if one is within that margin. Signs are counted likewise. A percentage is null where the mean size is within the margin. Agreement between methods doesn't show that they're right.", "quantities": [{"quantity": "the specific resistance at 300 K, in fΩ m²", "methods_and_checks": [{"for": ["Cu (fcc)", "Ag (fcc)", "Al (fcc)", "Mo (bcc)", "Rh (fcc)"], "about": "Landauer transmission from plane-wave DFT, in r²SCAN, PBEsol and LAK (the meta-GGA of Lebeda, Aschebrock and Kümmel), across one flat, ordered boundary that r²SCAN relaxed from potentials' proposals. The resistance leaves out the perfect crystals' ballistic one. This method missed its lab check. As a share of what measured polycrystals show for each boundary crossed, which is itself uncertain by up to twofold, the median resistance of clean coincidence boundaries was about 90% in Al, 20% in Cu and 20% in Ni. Against less certain measurements it was about 50% in Au and 80% in Mo. Aluminium's coherent twin resisted 9 times as much as in its one measurement, in each of two programs. Earlier studies by this method missed too, as real boundaries in bulk metals resisted more than the calculated ones."}, {"for": ["Au (fcc)", "Ir (fcc)", "Ta (bcc)", "W (bcc)"], "about": "Landauer transmission from plane-wave DFT, in r²SCAN, PBEsol, LAK (the meta-GGA of Lebeda, Aschebrock and Kümmel) and PBEsol+SOC (with spin–orbit coupling), across one flat, ordered boundary that r²SCAN relaxed from potentials' proposals. The resistance leaves out the perfect crystals' ballistic one. This method missed its lab check. As a share of what measured polycrystals show for each boundary crossed, which is itself uncertain by up to twofold, the median resistance of clean coincidence boundaries was about 90% in Al, 20% in Cu and 20% in Ni. Against less certain measurements it was about 50% in Au and 80% in Mo. Aluminium's coherent twin resisted 9 times as much as in its one measurement, in each of two programs. Earlier studies by this method missed too, as real boundaries in bulk metals resisted more than the calculated ones."}, {"for": ["CoAl (CsCl type)"], "about": "The resistance leaves out the perfect crystals' ballistic one. We found no usable measurement of the resistance of a boundary or fault in such a compound. On elemental metals' clean boundaries this method missed its lab check, as in earlier studies, since real polycrystals resisted up to several times as much."}, {"for": ["IrAl (CsCl type)"], "about": "Landauer transmission from plane-wave DFT, in r²SCAN, PBEsol, LAK (the meta-GGA of Lebeda, Aschebrock and Kümmel) and PBEsol+SOC (with spin–orbit coupling), across one flat, ordered boundary that r²SCAN relaxed from potentials' proposals. The resistance leaves out the perfect crystals' ballistic one. We found no usable measurement of the resistance of a boundary or fault in such a compound. On elemental metals' clean boundaries this method missed its lab check, as in earlier studies, since real polycrystals resisted up to several times as much."}, {"for": ["NiAl (CsCl type)", "RhAl (CsCl type)", "RuAl (CsCl type)", "TiN (rock salt)"], "about": "Landauer transmission from plane-wave DFT, in r²SCAN, PBEsol and LAK (the meta-GGA of Lebeda, Aschebrock and Kümmel), across one flat, ordered boundary that r²SCAN relaxed from potentials' proposals. The resistance leaves out the perfect crystals' ballistic one. We found no usable measurement of the resistance of a boundary or fault in such a compound. On elemental metals' clean boundaries this method missed its lab check, as in earlier studies, since real polycrystals resisted up to several times as much."}, {"for": ["Pd (fcc)"], "about": "The resistance leaves out the perfect crystals' ballistic one. This method missed its lab check. As a share of what measured polycrystals show for each boundary crossed, which is itself uncertain by up to twofold, the median resistance of clean coincidence boundaries was about 90% in Al, 20% in Cu and 20% in Ni. Against less certain measurements it was about 50% in Au and 80% in Mo. Aluminium's coherent twin resisted 9 times as much as in its one measurement, in each of two programs. Earlier studies by this method missed too, as real boundaries in bulk metals resisted more than the calculated ones."}, {"for": ["Pt (fcc)"], "about": "The resistance leaves out the perfect crystals' ballistic one. This method missed its lab check. As a share of what measured polycrystals show for each boundary crossed, which is itself uncertain by up to twofold, the median resistance of clean coincidence boundaries was about 90% in Al, 20% in Cu and 20% in Ni. Against less certain measurements it was about 50% in Au and 80% in Mo. Aluminium's coherent twin resisted 9 times as much as in its one measurement, in each of two programs. Earlier studies by this method missed too, as real boundaries in bulk metals resisted more than the calculated ones."}], "members": [{"member": "Cu (fcc)", "note": "Few or none of the search's random starts led straight to this form, so a lower one may well exist. A lower candidate was set aside, since its grains had distorted to their middles or its relaxation hadn't ended. The bicrystal in which it was searched was distorted even in its grains' middles, so thicker grains may have another form. An atom moved by 0.2 Å in the last relaxation, so this form differs from the bicrystal's.", "r²SCAN": 0.163, "PBEsol": 0.16, "LAK": 0.169}, {"member": "Ag (fcc)", "note": "A lower candidate was set aside, since its grains had distorted to their middles or its relaxation hadn't ended. The bicrystal in which it was searched was distorted even in its grains' middles, so thicker grains may have another form.", "r²SCAN": 0.164, "PBEsol": 0.177, "LAK": 0.159}, {"member": "Al (fcc)", "note": "A lower candidate was set aside, since its grains had distorted to their middles or its relaxation hadn't ended.", "r²SCAN": 0.421, "PBEsol": 0.365, "LAK": 0.436}, {"member": "Au (fcc)", "note": "A lower candidate was set aside, since its grains had distorted to their middles or its relaxation hadn't ended. The bicrystal in which it was searched was distorted even in its grains' middles, so thicker grains may have another form.", "r²SCAN": 0.195, "PBEsol": 0.207, "LAK": 0.184, "PBEsol+SOC": 0.227}, {"member": "CoAl (CsCl type)"}, {"member": "Ir (fcc)", "note": "In PBEsol+SOC: the program didn't reach its target for the k-points. In the transmission's longer slab r²SCAN leaves a force of 0.13 eV/Å on a relaxed atom.", "r²SCAN": 0.589, "PBEsol": 0.579, "LAK": 0.615, "PBEsol+SOC": 0.626}, {"member": "IrAl (CsCl type)", "note": "In r²SCAN, PBEsol, LAK and PBEsol+SOC: a crystal's potential in the slab strays from its bulk's by over 0.15 eV somewhere, so the slab may be too short. In the transmission's longer slab r²SCAN leaves a force of 0.27 eV/Å on a relaxed atom.", "r²SCAN": 11.9, "PBEsol": 10.8, "LAK": 14.7, "PBEsol+SOC": 11.3}, {"member": "Mo (bcc)", "note": "In the transmission's longer slab r²SCAN leaves a force of 0.11 eV/Å on a relaxed atom.", "r²SCAN": 1.03, "PBEsol": 0.966, "LAK": 1.11}, {"member": "NiAl (CsCl type)", "r²SCAN": 0.738, "PBEsol": 0.705, "LAK": 0.787}, {"member": "Pd (fcc)"}, {"member": "Pt (fcc)"}, {"member": "Rh (fcc)", "note": "Few or none of the search's random starts led straight to this form, so a lower one may well exist. The bicrystal in which it was searched was distorted even in its grains' middles, so thicker grains may have another form.", "r²SCAN": 0.346, "PBEsol": 0.36, "LAK": 0.329}, {"member": "RhAl (CsCl type)", "note": "In the transmission's longer slab r²SCAN leaves a force of 0.16 eV/Å on a relaxed atom.", "r²SCAN": 5.0, "PBEsol": 4.76, "LAK": 5.41}, {"member": "RuAl (CsCl type)", "note": "In the transmission's longer slab r²SCAN leaves a force of 0.12 eV/Å on a relaxed atom.", "r²SCAN": 1.32, "PBEsol": 1.24, "LAK": 1.4}, {"member": "Ta (bcc)", "note": "The bicrystal in which it was searched was distorted even in its grains' middles, so thicker grains may have another form.", "r²SCAN": 0.918, "PBEsol": 0.85, "LAK": 1.02, "PBEsol+SOC": 0.862}, {"member": "TiN (rock salt)", "note": "In the transmission's longer slab r²SCAN leaves a force of 0.26 eV/Å on a relaxed atom.", "r²SCAN": 1.86, "PBEsol": 1.79, "LAK": 1.89}, {"member": "W (bcc)", "note": "In the transmission's longer slab r²SCAN leaves a force of 0.15 eV/Å on a relaxed atom.", "r²SCAN": 1.81, "PBEsol": 1.6, "LAK": 2.2, "PBEsol+SOC": 1.97}]}]}